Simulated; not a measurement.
{"formula": "C8H8N2Na2O14U", "space_group": "P-1", "property": "electric field gradients and quadrupole couplings", "method": {"name": "r²SCAN+U (U = 1 eV on uranium)", "program": "dft", "known_error": "In our tests on 74 crystals, none a known magnet or with a U, 83 quadrupole couplings lay typically 10% from the measured ones, but small ones can be far off, and in four salts with nearly degenerate d orbitals Fe's Mössbauer splittings were mostly 1.6 to 3 times too large."}, "notes": ["The gradients are for atoms at rest. Vzz is the tensor's principal value of largest size. A coupling is the size of eQVzz/h, for the isotope's tabulated quadrupole moment Q (Stone, IAEA, INDC(NDS)-0833, 2021). A site's number counts its element's sites in the structure's order. The gradients are calculated with harder PAW data than usual, which can change the gradients at elements other than U by about a tenth.", "Spin–orbit coupling is left out, which can move the gradients at and beside U. In our tests it moved some heavy elements' by next to nothing, and Bi's in Bi₂Se₃ by over half.", "Our tests had no ²H, and no ¹⁴N in a molecule. Where water or a CH₃, NH₃ or NH₄ group turns, a measured coupling is an average, and can be far smaller.", "The remaining notes are on the crystal's structure and ground state.", "In our tests on UO₂, CeO₂ and CeF₃, the gap in r²SCAN+U was about 1 to 3 eV too narrow (against the measured gaps in Chen and Kaltsoyannis, J. Phys. Chem. C 126, 11426, 2022; Lukens et al., Chemical Science, 2023; and Itoh et al., Journal of Luminescence, 2009).", "With spin–orbit coupling a gap in r²SCAN+U is usually too narrow, so it needn't be nearer the real one than the gap without."], "caution": "Some of these results are doubtful; see the notes after them.", "values": {"sites": {"Na": {"Vzz_1e21_V_per_m2": 0.56, "asymmetry": 0.59, "isotope": "23Na", "quadrupole_coupling_size_MHz": 1.4, "highest_NQR_line_MHz": 0.739}, "U": {"Vzz_1e21_V_per_m2": 106, "asymmetry": 0.32, "Vzz_axis": "towards a neighbouring O"}, "C1": {"Vzz_1e21_V_per_m2": 4.1, "asymmetry": 0.48}, "C2": {"Vzz_1e21_V_per_m2": 3.49, "asymmetry": 0.51}, "C3": {"Vzz_1e21_V_per_m2": 4.25, "asymmetry": 0.35}, "C4": {"Vzz_1e21_V_per_m2": 3.6, "asymmetry": 0.5}, "O1": {"Vzz_1e21_V_per_m2": 10.4, "asymmetry": 0.91, "isotope": "17O", "quadrupole_coupling_size_MHz": 6.46, "highest_NQR_line_MHz": 1.73}, "O2": {"Vzz_1e21_V_per_m2": -14.7, "asymmetry": 0.13, "isotope": "17O", "quadrupole_coupling_size_MHz": 9.1, "highest_NQR_line_MHz": 2.72}, "O3": {"Vzz_1e21_V_per_m2": -14.3, "asymmetry": 0.8, "isotope": "17O", "quadrupole_coupling_size_MHz": 8.84, "highest_NQR_line_MHz": 2.42}, "O4": {"Vzz_1e21_V_per_m2": -10.9, "asymmetry": 0.88, "isotope": "17O", "quadrupole_coupling_size_MHz": 6.74, "highest_NQR_line_MHz": 1.82}, "O5": {"Vzz_1e21_V_per_m2": 1.19, "asymmetry": 0.4, "isotope": "17O", "quadrupole_coupling_size_MHz": 0.734, "highest_NQR_line_MHz": 0.214}, "O6": {"Vzz_1e21_V_per_m2": -13.6, "asymmetry": 0.81, "isotope": "17O", "quadrupole_coupling_size_MHz": 8.39, "highest_NQR_line_MHz": 2.29}, "O7": {"Vzz_1e21_V_per_m2": -13.6, "asymmetry": 0.33, "isotope": "17O", "quadrupole_coupling_size_MHz": 8.43, "highest_NQR_line_MHz": 2.48}, "N": {"Vzz_1e21_V_per_m2": -8.68, "asymmetry": 0.44, "isotope": "14N", "quadrupole_coupling_size_MHz": 4.29, "highest_NQR_line_MHz": 3.69}, "H1": {"Vzz_1e21_V_per_m2": 4.08, "asymmetry": 0.11, "isotope": "2H", "quadrupole_coupling_size_MHz": 0.282, "highest_NQR_line_MHz": 0.219}, "H2": {"Vzz_1e21_V_per_m2": 3.4, "asymmetry": 0.12, "isotope": "2H", "quadrupole_coupling_size_MHz": 0.235, "highest_NQR_line_MHz": 0.183}, "H3": {"Vzz_1e21_V_per_m2": 3.35, "asymmetry": 0.14, "isotope": "2H", "quadrupole_coupling_size_MHz": 0.232, "highest_NQR_line_MHz": 0.182}, "H4": {"Vzz_1e21_V_per_m2": 3.82, "asymmetry": 0.12, "isotope": "2H", "quadrupole_coupling_size_MHz": 0.264, "highest_NQR_line_MHz": 0.206}}}, "structure": {"cell": {"a": 5.741, "b": 6.543, "c": 10.193, "alpha": 75.93, "beta": 84.11, "gamma": 80.78}, "sites": [["Na", "2i", 0.2155, 0.1518, 0.5052], ["U", "1a", 0, 0, 0], ["C", "2i", 0.1119, 0.503, 0.1999], ["C", "2i", 0.3311, 0.4986, 0.1034], ["C", "2i", 0.3818, 0.8206, 0.7608], ["C", "2i", 0.4624, 0.6494, 0.883], ["O", "2i", 0.0404, 0.3316, 0.8377], ["O", "2i", 0.0832, 0.3545, 0.2967], ["O", "2i", 0.1673, 0.8769, 0.3922], ["O", "2i", 0.2373, 0.972, 0.7927], ["O", "2i", 0.2341, 0.0485, 0.0852], ["O", "2i", 0.3922, 0.3687, 0.6237], ["O", "2i", 0.4435, 0.8052, 0.6435], ["N", "2i", 0.3031, 0.645, 0.9878], ["H", "2i", 0.1483, 0.9622, 0.3013], ["H", "2i", 0.2833, 0.3369, 0.704], ["H", "2i", 0.3178, 0.7844, 0.3857], ["H", "2i", 0.3985, 0.5199, 0.6096]], "relaxed_in": "r²SCAN+U (U = 1 eV on uranium)", "starting_structure": "a measured one from the Crystallography Open Database"}, "ground_state": {"method": "r²SCAN+U", "program": "dft", "energy_above_hull_meV_per_atom": 121, "magnetic_order": "none"}, "notes_on_the_results": {"notes": ["Where the asymmetry is near 1, Vzz's sign and axis say little."]}, "run_times": {"this_property": ["r²SCAN+U single point with electric field gradients (35 atoms, 108 k-points, 800 eV cutoff): 70 s on 16 vCPUs (AMD EPYC)."]}}